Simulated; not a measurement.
{"fragment": "CH2CHCH", "formula": "C3H4", "face": "C54-TiSi₂(111)", "about": "Part of a network of reactions for the thermal atomic layer deposition of TiSi2 on itself. The slab was cut from the crystal at rev-vdW-DF2's lattice (a = 4.805, b = 8.267, c = 8.541 Å), and is 6.9 Å thick, with its lowest 42% of atoms held and Si outermost. In rev-vdW-DF2 it had the lowest surface energy of 26 endings of 9 low-index faces that aren't polar, each in its smallest cell, at chemical potentials midway between those of the film's equilibria with its two neighbouring solids. In rev-vdW-DF2's tests of this slab with Cl, CO and an adatom, a finer k-mesh than the energies' moved an energy of adsorption by up to 0.01 eV (1.1%), a wider cell (where the site was the same) by 0.006 eV (0.5%), and more held layers by 0.04 eV (3.5%), where the percentages are of those energies' mean size. The film is taken to be this form of the crystal, though it may grow in another, or be amorphous.", "method": "Plane-wave PAW DFT. rev-vdW-DF2 made the structures and vibrations, from starts that learned potentials proposed, and r²SCAN+rVV10, optB88-vdW and RPBE are single points on those structures. optB88-vdW is close kin to rev-vdW-DF2, so their agreement shows little, and RPBE has no dispersion, so it binds large fragments too weakly. A star marks what is adsorbed. Each fragment is alone in its cell on a clean face, where a film that grows is crowded and rough. Energies are electronic, with no zero-point energy unless they say so. The slab is Ti24Si48, with its lowest 30 atoms held, in a cell of 1.36 nm² by 22.5 Å, with a dipole correction. Its k-mesh is 2×2 shifted for structures and 3×3 for energies, which are extrapolated from a Gaussian smearing of 0.2 eV. Each energy had a search for lower electronic states. rev-vdW-DF2's also tested for a magnet, and the other methods have spin only where it found one. Free molecules and solids were relaxed in rev-vdW-DF2 too, in cells and meshes of their own, and each method has one cutoff for them and the slab. Atoms count as bonded within 1.22 times the sum of their covalent radii plus 0.1 Å, and hollows of different stacking aren't told apart. Wavenumbers are with the slab held still, so by the reduced mass the stretch of a bond to one of its atoms is too low, by up to about half where that atom is much the lighter.", "search": "The learned potential PET-MAD relaxed 112 starts, which were made by docking it at random sites. It then tried 64 changes to the lowest. Another learned potential relaxed 144 more starts. DFT relaxed 5 of the proposed structures.", "known_errors": ["Against 9 binding energies of H, O and small molecules on Ru, Rh and Ir, derived from measurements, the mean absolute error was 0.33 eV (29% of the mean size) in rev-vdW-DF2, 0.49 (43%) in r²SCAN+rVV10, 0.33 (29%) in optB88-vdW and 0.29 (25%) in RPBE. In rev-vdW-DF2, all of them were too strong. RPBE's error is mostly that of NH₃ and two alkanes, which it binds too weakly or not at all. In rev-vdW-DF2, 7 differences between them of over 0.2 eV (0.61 on average) were 25% off, and 100% had the right sign. So rev-vdW-DF2 missed our pass mark (0.2 eV and 25%, with differences under 50% off and 85% right in sign). Trends between faces are barely tested. No measured case had a halogen, a precursor or a large ligand, or was on Mo or a compound.", "A random 75 early fragments were searched again, about three times as hard and from another seed. In rev-vdW-DF2 that found a state over 0.1 eV lower (3% of a mean formation energy) in 6 of them, by at most 0.8 eV. The larger ones among them had had about 50 to 65 starts on PET-MAD, where later ones have 112."], "first_starts_that_became_something_else_on_PET-MAD": {"cyclo[CH2CHCH]*": 1}, "formation_energy_eV": {"reaction": "3 CH4(g) → CH2CHCH* + 4 H2(g)", "rev-vdW-DF2": 2.72, "r²SCAN+rVV10": 3.08, "optB88-vdW": 2.74, "RPBE": 3.82, "range": "1.10 eV, 36% of their mean size (0.36 eV without RPBE)", "signs": "agree"}, "in_rev-vdW-DF2": {"bonded": "C to 1 Si and 1 Ti (×2); C to 1 Ti", "bonds_to_the_slab_Å": {"C1–Si(s)": [1.84], "C1–Ti(s)": [2.41], "C3–Ti(s)": [2.37], "C5–Si(s)": [2.1], "C5–Ti(s)": [2.58]}, "own_bonds_Å": {"C1–H2": 1.09, "C1–C3": 1.39, "C3–H4": 1.09, "C3–C5": 1.47, "C5–H6": 1.1, "C5–H7": 1.1}, "bader_charge_e": -1.36, "bader_charges_e": {"C1": -0.91, "H2": 0.05, "C3": -0.13, "H4": 0.04, "C5": -0.49, "H6": 0.05, "H7": 0.03}, "work_function_eV": {"clean": 4.68, "with_it": 4.38}, "d_band_centre_of_the_bonded_atoms_when_clean_eV": 1.13, "largest_move_of_a_slab_atom_Å": 0.48, "wavenumbers_cm-1": "157 172 257 326 420 498 613 742 748 865 975 1007 1081 1174 1281 1391 1417 2907 3024 3036 3048", "poses_and_their_eV_above_it_on_the_structures_mesh": [["C to 1 Si and 1 Ti (×2); C to 1 Ti", 0.0], ["C to 1 Si and 1 Ti; C to 1 Ti; C to 1 Si", 0.13], ["C to 1 Si and 1 Ti (×2); C to 1 Si", 0.2], ["C to 1 Si and 1 Ti; C to 1 Si", 0.5]], "structure_Å": "C1 0.00 0.00 1.15; H2 -0.88 0.57 1.47; C3 1.25 0.46 1.54; H4 1.32 1.37 2.15; C5 2.49 -0.27 1.28; H6 2.44 -1.31 1.64; H7 3.37 0.24 1.68; Ti(s) 1.25 0.57 -0.82; Si(s) -0.28 -1.50 0.12; Si(s) 3.18 -0.98 -0.58"}, "run_times": ["a search for a fragment's poses with the learned potential PET-MAD (79 atoms): 547 s on 16 vCPUs (AMD EPYC).", "relaxations with a learned potential, and not DFT (79 atoms): 15 s on one shared H100.", "rev-vdW-DF2 relaxation of a slab, 6 runs (72 to 79 atoms): 25 to 144 s each on 16 vCPUs (AMD EPYC).", "rev-vdW-DF2 single point on a slab, with a search for lower electronic states, 3 runs (72 to 79 atoms): 15 to 294 s each on 16 vCPUs (AMD EPYC).", "r²SCAN+rVV10 single point on a slab, with a search for lower electronic states, 2 runs (72 to 79 atoms): 68 to 122 s each on 16 vCPUs (AMD EPYC).", "optB88-vdW single point on a slab, with a search for lower electronic states, 2 runs (72 to 79 atoms): 23 to 34 s each on 16 vCPUs (AMD EPYC).", "RPBE single point on a slab, with a search for lower electronic states, 2 runs (72 to 79 atoms): 31 to 36 s each on 16 vCPUs (AMD EPYC).", "rev-vdW-DF2 force constants of an adsorbate by finite differences in the DFT code, 2 runs (79 atoms): 329 to 465 s each on 16 vCPUs (AMD EPYC)."]}